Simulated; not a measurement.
{"formula": "Sc4RuIr", "space_group": "P4/mmm", "property": "plasma frequency and Fermi velocity", "method": {"name": "r²SCAN", "program": "The DFT code and BoltzTraP2 26.3.1", "known_error": "In our tests on 28 metals, its plasma frequencies missed the measured ones by 13% in the median and were mostly too high, most of all in the magnets Fe and FeSn, at 1.7 and 2.6 times the measured."}, "notes": ["BoltzTraP2 interpolated the bands from 408 irreducible k-points. The sums over the Fermi surface are at 300 K, without spin–orbit coupling. The plasma frequency is Drude's, unscreened. All electrons are taken to have one mean free path λ, which isn't calculated. Correlations that make electrons heavier are left out.", "These are the figures of the magnetic order that is given, and can change much with that order."], "caution": "The crystal's structure or ground state is in some doubt; see the notes after the results.", "structure": {"cell": {"a": 3.191, "c": 11.944}, "sites": [["Sc", "2g", 0, 0, 0.366], ["Sc", "2h", 0.5, 0.5, 0.1283], ["Ru", "1a", 0, 0, 0], ["Ir", "1d", 0.5, 0.5, 0.5]], "relaxed_in": "r²SCAN", "starting_structure": "a calculated one from the Alexandria database"}, "values": {"plasma_frequency_eV": 3.45, "rms_fermi_velocity_1e5_m_per_s": 3.73, "resistivity_times_mean_free_path_1e-16_ohm_m2": 17.4, "lowest_plasma_frequency_eV": 2.28, "highest_plasma_frequency_eV": 5.03, "resistivity_times_mean_free_path_along_best_axis_1e-16_ohm_m2": 9.65, "resistivity_times_mean_free_path_along_worst_axis_1e-16_ohm_m2": 29.1, "spin_polarisation_of_current_percent": 4}, "ground_state": {"method": "r²SCAN", "program": "dft", "energy_above_hull_meV_per_atom": 80, "magnetic_order": "ferromagnetic", "kind_of_order_is_decided_in_this_method": false}, "notes_on_the_results": {"notes": ["The plasma frequency is 2.28 eV in the ab plane and 5.03 along c, with a root mean square of 3.45.", "The resistivity times λ is 29.1 × 10⁻¹⁶ Ω m² in the ab plane and 9.65 along c, with a harmonic mean of 17.4.", "The mean plasma frequency is 2.49 eV for the majority spin and 2.39 eV for the minority spin, which add in squares. In these sums the two spins have 0.27 and 0.40 states per eV and atom, with root-mean-square velocities of 4.26 and 3.34 × 10⁵ m/s. With one relaxation time, the current's spin polarisation is 4%, in favour of the majority spin.", "The remaining notes are on the crystal's structure and ground state.", "DFT often gives a metal weak moments that the real one lacks, so this one's may not be real."]}, "run_times": {"this_property": ["r²SCAN single point with band energies (6 atoms, 726 k-points, bands at 72 k-points, spin-polarised): 26 s on 4 vCPUs (AMD EPYC).", "r²SCAN single point with band energies, 4 runs (6 atoms, 726 k-points, spin-polarised): from 12 s (bands at 180 k-points) to 18 s (bands at 320 k-points) on 16 vCPUs (AMD EPYC), summing to 63 s.", "BoltzTraP2, band interpolation and Boltzmann transport, 3 runs (6 atoms, 12 bands): from 6 s (72 irreducible k-points) to 8 s (408 irreducible k-points) on 4 vCPUs (Intel Xeon), summing to 20 s.", "Together these used 20 vCPU-minutes."]}}